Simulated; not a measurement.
{"formula": "Sc2Pt3Si2", "space_group": "Pbam", "property": "electric field gradients and quadrupole couplings", "method": {"name": "r²SCAN", "program": "dft", "known_error": "These runs use's own PAW data, which differ from the ground state's."}, "notes": ["The gradients are for atoms at rest. Vzz is the tensor's principal value of largest size. A coupling is the size of eQVzz/h, for the isotope's tabulated quadrupole moment Q (Stone, IAEA, INDC(NDS)-0833, 2021). A site's number counts its element's sites in the structure's order.", "Spin–orbit coupling is left out, which can move the gradients at and beside Pt. In our tests it moved some heavy elements' by next to nothing, and Bi's in Bi₂Se₃ by over half."], "caution": "Some of these results are doubtful; see the notes after them.", "structure": {"cell": {"a": 6.378, "b": 8.686, "c": 4.051}, "sites": [["Sc", "4g", 0.1087, 0.3305, 0], ["Pt", "2a", 0, 0, 0], ["Pt", "4h", 0.1911, 0.588, 0.5], ["Si", "4h", 0.0744, 0.8508, 0.5]], "relaxed_in": "r²SCAN", "starting_structure": "a measured one from the Crystallography Open Database"}, "values": {"sites": {"Sc": {"Vzz_1e21_V_per_m2": -1.7, "asymmetry": 0.64, "isotope": "45Sc", "quadrupole_coupling_size_MHz": 9.05, "highest_NQR_line_MHz": 1.86}, "Pt1": {"Vzz_1e21_V_per_m2": -19.5, "asymmetry": 0.71, "Vzz_axis": "at 56° to its shortest bond (to Si)"}, "Pt2": {"Vzz_1e21_V_per_m2": 14.8, "asymmetry": 0.59, "Vzz_axis": "along c"}, "Si": {"Vzz_1e21_V_per_m2": 2.21, "asymmetry": 0.45}}}, "ground_state": {"method": "r²SCAN", "program": "dft", "energy_above_hull_meV_per_atom": 0, "magnetic_order": "none"}, "notes_on_the_results": {"notes": ["By Löwdin's projections in the DFT code, Pt1's d orbitals hold 8.94 electrons, and dxy + dx²−y² − (dxz + dyz)/2 − dz² is +0.03, with z along the axis of Vzz; Pt2's d orbitals hold 8.96 electrons, and dxy + dx²−y² − (dxz + dyz)/2 − dz² is −0.15, with z along the axis of Vzz. These counts move charge from anions to cations, so they compare only between sites with like neighbours, and to about 0.03 electron. A positive imbalance makes Vzz more positive, but uneven p orbitals, which aren't counted, often outweigh it.", "The gradient at Pt1 and Pt2 is what is left of large parts that cancel.", "At Sc and Si, a coarser mesh of k-points may change the gradient by up to a quarter, or by 0.04 × 10²¹ V/m² where it is small.", "We haven't compared a gradient at Pt1 and Pt2 with measurement, so the known error doesn't cover it."]}, "run_times": {"this_property": ["r²SCAN single point with electric field gradients (14 atoms, 770 k-points): 83 s on 4 vCPUs (Intel Xeon).", "r²SCAN single point with electric field gradients on a coarser k-mesh as a check (14 atoms, 420 k-points): 63 s on 4 vCPUs (Intel Xeon).", "r²SCAN single point (14 atoms, 420 k-points): 15 s on 16 vCPUs (Intel Xeon).", "Together these used 14 vCPU-minutes."]}}